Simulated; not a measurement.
{"step": "SiHCl2* → SiHCl* + Cl*", "face": "PtSi(011)", "about": "Part of a network of reactions for the thermal atomic layer deposition of PtSi on itself. The slab was cut from the crystal at rev-vdW-DF2's lattice (a = 5.657, b = 3.626, c = 5.967 Å), and is 8.2 Å thick, with its lowest 50% of atoms held and Si outermost. In rev-vdW-DF2 it had the lowest surface energy of 37 endings of 9 low-index faces that aren't polar, each in its smallest cell, at chemical potentials midway between those of the film's equilibria with its two neighbouring solids. In rev-vdW-DF2's tests of this slab with Cl, CO and an adatom, a finer k-mesh than the energies' moved an energy of adsorption by up to 0.02 eV (1.4%), and more held layers by 0.11 eV (9.7%), where the percentages are of those energies' mean size.", "method": "Plane-wave PAW DFT in our DFT code. rev-vdW-DF2 made the structures and vibrations, from starts that learned potentials proposed, and r²SCAN+rVV10, optB88-vdW and RPBE are single points on those structures. optB88-vdW is close kin to rev-vdW-DF2, so their agreement shows little, and RPBE has no dispersion, so it binds large fragments too weakly. A star marks what is adsorbed. Each fragment is alone in its cell on a clean face, where a film that grows is crowded and rough. Energies are electronic, with no zero-point energy unless they say so. The slab is Pt48Si48, with its lowest 48 atoms held, in a cell of 1.58 nm² by 25 Å, with a dipole correction. Its k-mesh is 2×2 shifted for structures and 2×2 shifted for energies, which are extrapolated from a Gaussian smearing of 0.2 eV. Each energy had a search for lower electronic states. rev-vdW-DF2's also tested for a magnet, and the other methods have spin only where it found one. Wavenumbers are with the slab held still, so by the reduced mass the stretch of a bond to one of its atoms is too low, by up to about half where that atom is much the lighter. Reactants and products are each at their lowest found, and apart, from runs that aren't among those timed here. Atoms count as bonded within 1.22 times the sum of their covalent radii plus 0.1 Å, and hollows of different stacking aren't told apart.", "search": "The learned potential PET-MAD began 18 scans and 40 guesses with the bonds half made, and refined the lowest, which it also tried at 24 other places. Another learned potential climbed from 32 copies of the lowest tops. DFT tried 3 of the lowest paths, and a lower one may exist. Moves between sites and conformers are taken to be faster than the step. One calculator jumped between all these structures, which is the likely cause of any warning on its trajectory's energy.", "known_errors": ["Against 15 barriers of small molecules on Ru, Rh, Ir and NiAl, derived from measurements (three are those of functionals that match molecular beams, one of them RPBE), the mean absolute error was 0.41 eV (46% of the mean size) in rev-vdW-DF2, 0.50 (55%) in r²SCAN+rVV10, 0.35 (39%) in optB88-vdW and 0.16 (18%) in RPBE. On average rev-vdW-DF2 put the 7 from the gas 0.56 eV (77%) too low, the 5 splittings on the surface 0.29 eV (31%) too low and the 3 recombinations 0.28 eV (22%) too high. In rev-vdW-DF2, 29 differences between them of over 0.2 eV (0.87 on average) were 58% off, and 86% had the right sign. So rev-vdW-DF2 missed our pass mark (0.2 eV and 25%, with differences under 50% off and 85% right in sign). RPBE met it. Trends between faces are barely tested. No measured case had a halogen, a precursor or a large ligand, or was on Mo or a silicide.", "A random 162 steps were searched again on PET-MAD alone, about three times as hard and from another seed. In rev-vdW-DF2 its top was over 0.1 eV lower (about 14% of a typical barrier) in 24, and that much higher in 11. Only 10 of the lower ones were converged saddles that lead to the products, and those were at most 0.5 eV lower.", "As a test of the program alone, VASP made r²SCAN+rVV10 single points on the same structures for 1099 steps of smaller fragments without spin. Its barriers differed from our DFT code's by a mean 0.004 eV (0.6% of their mean size), and by at most 0.03."], "outcome": "In DFT a rough band between a minimum of the reactants and one of the products showed no saddle above both, so the top is the highest minimum on it.", "top_above_the_reactants_eV": {"rev-vdW-DF2": 0.27, "r²SCAN+rVV10": 0.37, "optB88-vdW": 0.34, "RPBE": 0.57, "range": "0.30 eV, 77% of their mean size (0.10 eV without RPBE)"}, "reaction_energy_eV": {"rev-vdW-DF2": -0.33, "r²SCAN+rVV10": -0.33, "optB88-vdW": -0.28, "RPBE": -0.2, "range": "0.13 eV, 46% of their mean size (0.05 eV without RPBE)", "signs": "agree"}, "rates": {"about": "By transition-state theory, at kT/h over the highest in free energy of the top and the two sides, with no tunnelling, diffusion or count of equivalent paths. Where two fragments meet, a constant is per site, and is to be multiplied by both coverages. The adsorbate's atoms vibrate harmonically on a rigid slab, with imaginary modes and those under 50 cm⁻¹ raised to that, which understates the entropy of what is loosely bound.", "°C": [200, 300, 400], "forward": {"rev-vdW-DF2_zero_point_change_to_the_top_eV": -0.02, "rev-vdW-DF2_prefactor_over_the_top_at_300_°C_per_s": "8.7e+12", "log10_rate_constant_per_s": {"rev-vdW-DF2": [10.1, 10.7, 11.1], "r²SCAN+rVV10": [9.1, 9.9, 10.4], "optB88-vdW": [9.4, 10.1, 10.6], "RPBE": [7.0, 8.1, 8.9], "range": [3.1, 2.6, 2.2], "range_without_RPBE": [1.0, 0.8, 0.7]}}, "backward": {"rev-vdW-DF2_zero_point_change_to_the_top_eV": 0.0, "rev-vdW-DF2_prefactor_over_the_top_at_300_°C_per_s": "1.4e+13", "log10_rate_constant_per_s": {"rev-vdW-DF2": [6.6, 7.8, 8.7], "r²SCAN+rVV10": [5.7, 7.0, 8.0], "optB88-vdW": [6.5, 7.7, 8.6], "RPBE": [4.9, 6.4, 7.5], "range": [1.7, 1.4, 1.2], "range_without_RPBE": [0.9, 0.8, 0.7]}}}, "in_rev-vdW-DF2": {"apart": {"SiHCl2*": "Si to 1 Si", "Cl*": "Cl to 1 Si", "SiHCl*": "Si to 2 Pt and 1 Si"}, "along_the_path": {"before": {"eV_against_the_top_on_the_structures_mesh": 0.0, "parting_Si2–Cl4_Å": 2.46, "bonded": "Si to 1 Pt; Cl to 1 Si"}, "top": {"eV_against_the_top_on_the_structures_mesh": 0.0, "parting_Si2–Cl4_Å": 2.46, "bonded": "Si to 1 Pt; Cl to 1 Si"}, "after": {"eV_against_the_top_on_the_structures_mesh": -0.56, "parting_Si2–Cl4_Å": 3.89, "bonded": "Si to 1 Pt and 1 Si; Cl to 1 Si"}}, "at_the_top": {"bonds_to_the_slab_Å": {"Si2–Pt(s)": [2.35], "Cl4–Si(s)": [2.23]}, "own_bonds_Å": {"Cl1–Si2": 2.08, "Si2–H3": 1.49, "Si2–Cl4": 2.46}, "bader_charge_e": -0.1, "bader_charges_e": {"Cl1": -0.73, "Si2": 1.94, "H3": -0.62, "Cl4": -0.69}, "work_function_eV": {"clean": 5.07, "with_it": 5.08}, "d_band_centre_of_the_bonded_atoms_when_clean_eV": -3.52, "largest_move_of_a_slab_atom_Å": 0.22, "wavenumbers_cm-1": "40 68 82 113 127 144 246 303 502 642 745 2143", "structure_Å": "Cl1 0.00 0.00 3.07; Si2 -0.54 1.14 1.41; H3 -0.53 2.55 1.90; Cl4 -2.95 0.95 1.84; Pt(s) 0.12 0.48 -0.75; Si(s) -3.81 1.29 -0.19"}}, "notes": ["Another path has a saddle in rev-vdW-DF2, at +0.05 eV from this top."], "run_times": ["a search for a fragment's poses with the learned potential PET-MAD (100 atoms): 444 s on 16 vCPUs (AMD EPYC).", "a search for a step's saddles with the learned potential PET-MAD (100 atoms): 983 s on 16 vCPUs (AMD EPYC).", "rev-vdW-DF2 search for a saddle and its ends in our DFT code, with the learned potential PET-MAD choosing the steps (100 atoms): 1,471 s on 16 vCPUs (AMD EPYC).", "rev-vdW-DF2 relaxation of a slab in our DFT code (96 atoms): 43 s on 16 vCPUs (AMD EPYC).", "rev-vdW-DF2 single point on a slab in our DFT code, with a search for lower electronic states, 3 runs (96 to 100 atoms): 25 to 295 s each on 16 vCPUs (AMD EPYC).", "r²SCAN+rVV10 single point on a slab in our DFT code, with a search for lower electronic states, 2 runs (96 to 100 atoms): 137 to 148 s each on 16 vCPUs (AMD EPYC).", "optB88-vdW single point on a slab in our DFT code, with a search for lower electronic states, 2 runs (96 to 100 atoms): 42 to 63 s each on 16 vCPUs (AMD EPYC).", "RPBE single point on a slab in our DFT code, with a search for lower electronic states, 2 runs (96 to 100 atoms): 25 to 102 s each on 16 vCPUs (AMD EPYC, Intel Xeon).", "searches for saddles and their ends with a learned potential, and not DFT (100 atoms): 5 s on one shared H100.", "rev-vdW-DF2 force constants of an adsorbate by finite differences in our DFT code (100 atoms): 498 s on 16 vCPUs (AMD EPYC)."]}